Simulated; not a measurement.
{"reaction": "[WOF₃(OH)(H₂O)] + H⁺ + e⁻ ⇌ [WOF₃(H₂O)₂]", "what": "Reduction of W(VI) with 3 × fluoride, at a net charge of 0, to W(V), with a proton for each electron", "ligand": {"name": "fluoride", "as_a_neutral_molecule": "HF", "SMILES_without_its_movable_protons,_and_with_its_donors_numbered": "[F-:1]"}, "about": "An equilibrium in water at 25 °C and infinite dilution, of the sort that decides what wet etches, cleans and polishes dissolve and keep in solution. A complex here has one central atom, and is given in its lowest form found, with whatever number of bound waters that has. Ions and ligands are crossed to fill series, so many of these species would really precipitate, polymerise or react further, or form too slowly to be seen, and none of that is considered.", "series": ["Reduction of M(VI) with 3 × fluoride, at a net charge of 0, to M(V), with a proton for each electron", "Reduction of W(VI) with 3 × L, at a net charge of 0, to W(V), with a proton for each electron", "Reduction of W(VI) with n × fluoride, at a net charge of 0, to W(V), with a proton for each electron", "Reduction of W(VI) with 3 × fluoride, at a net charge of q, to W(V), with a proton for each electron"], "method": {"solvent": "There are two models of the water, both inside a continuum. The fuller one gives each solute 12 explicit outer waters, beyond any that are bound to its centre. The other has no outer waters. The continuum has no hydrogen bonds, and hydrates small or highly charged ions too weakly, so without outer waters a reaction that neutralises charge is often too favourable by many powers of ten.", "structures": "The learned potential OrbMol-v2, with a cheap continuum and corrections from DFT, searched the number of bound waters, the donors, the protons' places, the shape and the conformation. The lowest forms were then relaxed in B3LYP-D4 by PySCF, in C-PCM water with SMD's radii, with def2-SVP on H to F, def2-TZVP on heavier atoms (less the main groups' f functions), and diffuse functions on N, chalcogens and halogens. They were ranked by their free energy in ωB97M-V, the main method, less 8 kJ/mol for each bound water, which is our estimate of its gain from outer waters. The lowest was given outer waters, as were any close second and any likely form with one or two more bound waters, which may last only among outer ones. The lowest of those was then taken, by that method and the potential's vibrations, or by DFT's own where those were in doubt. It's used in every method. The model with no outer waters uses the form from which that cluster was begun, which needn't be its own lowest. Except under its clusters, a species is described below as it is with no outer waters.", "outer_waters": "The learned potential searched about 250 arrangements of the outer waters on that form, and B3LYP-D4 relaxed the whole of the likeliest cluster in which the solute keeps its protons and ligands. Its vibrations are from one-sided differences of DFT's forces, less the potential's estimate of their anharmonic error. A solute X has the chemical potential of X(H₂O)₁₂, less that of (H₂O)₁₂ at a twelfth of the liquid's concentration. One minimum so stands for the liquid's many arrangements. Bound waters may come off as it relaxes, which leaves more than 12 outer ones, and those further ones are subtracted at water's own chemical potential. The solute's conformation isn't searched again among the waters, so it may keep an inner hydrogen bond that they would really open. A free ligand, or an ion with only water's ligands, usually has the mean of two or three independent searches. Any CCSD(T) value with outer waters is ωB97M-V's, plus what CCSD(T) changes in the reaction without them, in which each proton is for this counted as H₃O⁺ less H₂O. There is none if a species has another form among the waters.", "free_energies": "All methods share the terms for nuclear motion: a rigid rotor with B3LYP-D4's unscaled harmonic vibrations, from differences of its forces, with Grimme's free-rotor entropy for modes under about 100 cm⁻¹. Small imaginary wavenumbers, which waters' nearly free turns often give, count as real. The terms include the spin's multiplicity and the symmetry number, which for a complex and its clusters is that of its donors on the nearest ideal polyhedron, halved if it's chiral and its ligand isn't. A linear complex has the whole molecule's, if that is larger. Other forms, conformers and orbital degeneracy aren't counted. Solutes are at 1 mol/L, and water is the pure liquid.", "stand_ins": "So it searched again, with a closed-shell element standing in for the centre, for the outer waters of [WOF₃(OH)(H₂O)], and for the outer waters of [WOF₃(H₂O)₂]. DFT relaxed both results with the real element, and the second was taken if it was clearly lower or a new form.", "energies": "Final energies are single points by PySCF, in the def2-TZVPD basis with density fitting, in SMD's continuum of water at 25 °C, with SMD18's radii for Br and I and at least 2 Å for each metal. Elements past Kr have def2's scalar-relativistic core potentials, and there is no other relativity, no spin–orbit coupling and no counterpoise correction. The second continuum is C-PCM, with 1.2 times the van der Waals radii (1.32 Å for H, and at least 2.4 Å for metals) and no surface tensions. The values in a vacuum are on the same structures. There most ions with two or more negative charges don't bind their last electrons, which only the basis holds in. Open shells are unrestricted. Several fillings of the centre's open shell were tried where its levels lie close.", "water": "With outer waters, a water molecule's chemical potential is the step from (H₂O)₁₂ to (H₂O)₁₃, by the means of about 16 searches of each. Without them, it's that of one molecule in the continuum, at 55.34 mol/L.", "electrons": "The electron is at the standard hydrogen electrode, with H₂ gas at 1 bar calculated in the same method.", "properties": "Charges, spins and Wiberg's bond orders are of ωB97M-V's orbitals in SMD, in intrinsic atomic orbitals that are built on the free atoms' Hartree–Fock orbitals. The frontier levels are that calculation's too, where the lowest empty one is often a diffuse state, and the dipole is about the centre of mass.", "tests": "Of 464 species that were searched again with twice the starts, 13 came out over 14 kJ/mol lower with outer waters, which is 2.5 powers of ten in a constant, and 13 as much higher. The largest fall was 25 kJ/mol. Of 925 searches of outer waters on ions that had several, 1 ended over 25 kJ/mol above their middle one, or the lower of two. Such a stray is left out, but wouldn't be noticed in a complex with a ligand, which nearly always has only one. In 189 reactions with no outer waters, ωB97M-V/def2-QZVPPD was 2.9 kJ/mol from the main method on average (4.2% of their free energies' mean size). In 189 reactions with no outer waters, ωB97M-V by Psi4 was 0.9 kJ/mol from the main method on average (1.3% of their free energies' mean size).", "runs": "The runs below include those on rival forms, whose warnings needn't apply to the forms that are used."}, "results": [{"model": "with 12 outer waters", "equation": "[WOF₃(OH)(H₂O)] + H⁺ + e⁻ ⇌ [WOF₃(H₂O)₂]", "known_error": "Against 76 potentials that were measured, or follow from measured constants, ωB97M-V's values with 12 outer waters were 0.20 V off on average (34% of their mean size), with a mean error of +0.12. The other methods' average misses were: PBE0-D3(BJ) 0.19, r²SCAN-D4 0.31, CCSD(T) 0.08 (on 12). Between like-charged cases that differ only in the ion or the ligand, the 104 changes were off by 35% of their measured mean size, and 96% of the 83 of 0.2 V or more had the right sign. Within one oxidation state, the 46 changes were off by 14% of their measured mean size, and 100% of the 35 of 0.2 V or more had the right sign. The check of ωB97M-V, whose marks were 0.3 V, 50% and 85%, was passed. For the 4 with this case's charges, the mean error was +0.08. Too few have this ion or this ligand to give an error for those.", "scatter": "Independent searches of one solute's outer waters scatter by about 6 kJ/mol, which here is a standard deviation of about 0.08 in the value.", "standard potential against the hydrogen electrode, in V": {"ωB97M-V": -0.22, "PBE0-D3(BJ)": -0.44, "r²SCAN-D4": -0.74}, "agreement": "The 3 methods agree in sign, and span 0.52, or 236% of ωB97M-V's value. They share the structures and the model of the water, whose errors aren't in that spread."}, {"model": "with no outer waters", "equation": "[WOF₃(OH)(H₂O)] + H⁺ + e⁻ ⇌ [WOF₃(H₂O)₂]", "known_error": "Against 76 potentials that were measured, or follow from measured constants, ωB97M-V's values with no outer waters were 0.47 V off on average (83% of their mean size), with a mean error of +0.43. The other methods' average misses were: PBE0-D3(BJ) 0.36, r²SCAN-D4 0.27, LC-ωPBE-D3(BJ) 0.44, CCSD(T) 0.29 (on 12). Between like-charged cases that differ only in the ion or the ligand, the 104 changes were off by 29% of their measured mean size, and 99% of the 83 of 0.2 V or more had the right sign. Within one oxidation state, the 46 changes were off by 18% of their measured mean size, and 100% of the 35 of 0.2 V or more had the right sign. The check of ωB97M-V, whose marks were 0.3 V, 50% and 85%, was missed. For the 4 with this case's charges, the mean error was +0.25. Too few have this ion or this ligand to give an error for those.", "standard potential against the hydrogen electrode, in V": {"ωB97M-V": -0.24, "PBE0-D3(BJ)": -0.36, "r²SCAN-D4": -0.7, "LC-ωPBE-D3(BJ)": -0.18}, "agreement": "The 4 methods agree in sign, and span 0.52, or 217% of ωB97M-V's value. They share the structures and the model of the water, whose errors aren't in that spread.", "in_another_continuum": {"ωB97M-V in C-PCM": -0.29}}], "change_per_unit_of_pH_V": -0.059, "free_energy's_parts_kJ_per_mol, with H₂ as the reductant": {"ωB97M-V energy in a vacuum": 63.0, "ωB97M-V SMD solvation": -63.4, "B3LYP-D4 nuclear motion, with spin and symmetry": 23.6, "total with no outer waters": 23.3, "ωB97M-V change to the model with outer waters": -2.4, "total with 12 outer waters": 20.9}, "species": [{"species": "[WOF₃(OH)(H₂O)]", "spin": "singlet", "coordination_number": 6, "shape": "distorted octahedral", "opposite_each_other": ["F and F", "F and OH", "H₂O and O"], "bonds_to_the_centre": [{"donor": "F", "B3LYP-D4_lengths_Å": [1.898, 1.899, 1.914], "ωB97M-V_bond_orders": [0.67, 0.67, 0.63]}, {"donor": "O", "B3LYP-D4_lengths_Å": [1.7], "ωB97M-V_bond_orders": [1.87]}, {"donor": "OH", "B3LYP-D4_lengths_Å": [1.872], "ωB97M-V_bond_orders": [0.99]}, {"donor": "H₂O", "B3LYP-D4_lengths_Å": [2.337], "ωB97M-V_bond_orders": [0.21]}], "ωB97M-V_charges_e": {"W": 2.28, "F, on average": -0.53, "O": -0.56, "OH": -0.29, "H₂O": 0.15}, "most_positive_proton": {"on": "O", "ωB97M-V_charge_e": 0.443, "B3LYP-D4_bond_length_Å": 0.973}, "ωB97M-V_levels_eV": {"highest filled": -12.179, "lowest empty": -0.556}, "ωB97M-V_dipole_D": 9.75, "ωB97M-V_SMD_solvation_energy_kJ_per_mol": -99.8, "B3LYP-D4_zero_point_energy_kJ_per_mol": 125.0, "symmetry_number": 1, "searched": {"relaxations by the learned potential": 352, "constitutions ranked by DFT": 15, "forms that DFT began to relax": 5}, "B3LYP-D4_harmonic_wavenumbers_cm⁻¹": "94 125 153 173 194 221 232 272 292 301 306 413 457 558 593 608 623 639 752 1014 1594 3737 3747 3807", "B3LYP-D4_atoms_Å": "W 0.000 0.000 0.000; F 0.815 1.606 0.648; F -0.720 1.129 -1.345; F 0.345 -0.651 1.750; O 1.312 -0.678 -0.842; O -1.255 -1.346 -0.339; O -1.772 0.982 1.165; H -2.175 -1.341 -0.018; H -2.101 0.522 1.956; H -2.563 1.223 0.654", "its_clusters_with_outer_waters": [{"hydrogen_bonds_given_to_the_outer_waters": 3, "hydrogen_bonds_taken_from_them": 2, "ωB97M-V_charge_on_them_e": 0.31, "B3LYP-D4_bonds_to_the_centre_Å": {"F": [1.907, 1.913, 1.936], "O": [1.713], "OH": [1.838], "H₂O": [2.268]}, "ωB97M-V_chemical_potential_less_that_with_no_outer_waters_kJ_per_mol": -10.0}], "the_first_cluster's_B3LYP-D4_atoms_Å": "W 0.000 0.000 0.000; F 1.206 1.491 -0.264; F -1.360 1.340 0.134; F 1.620 -0.954 0.321; O -0.249 -0.380 -1.652; O -0.985 -1.342 0.780; O 0.326 0.690 2.135; H -0.830 -1.810 1.722; H 0.876 0.082 2.700; H -0.512 0.855 2.661; O -3.739 1.660 1.546; H -3.099 1.921 0.862; H -4.440 2.331 1.528; O 1.405 -0.182 6.224; H 1.504 0.791 6.094; H 0.455 -0.286 6.478; O 1.417 2.571 5.794; H 0.431 2.630 5.771; H 1.701 2.782 4.892; O -1.899 1.103 3.540; H -2.155 0.216 3.907; H -2.617 1.354 2.916; O -1.307 -0.212 6.864; H -1.767 -0.667 6.123; H -1.403 0.741 6.651; O -3.904 -1.079 0.965; H -3.950 -0.114 1.142; H -2.952 -1.251 0.842; O 1.616 -1.059 3.724; H 2.529 -1.331 3.549; H 1.579 -0.762 4.682; O -0.538 -2.462 2.953; H -0.409 -3.440 2.839; H 0.321 -2.077 3.268; O -1.325 2.425 5.822; H -1.919 3.164 6.019; H -1.612 2.064 4.944; O -4.731 -2.180 3.337; H -4.478 -1.797 2.458; H -5.552 -1.726 3.582; O -2.439 -1.348 4.589; H -1.776 -1.851 4.062; H -3.317 -1.649 4.249; O -0.287 -5.130 2.592; H -0.234 -5.628 3.424; H 0.518 -5.375 2.109"}, {"species": "[WOF₃(H₂O)₂]", "spin": "doublet", "spins_tried": ["doublet"], "ωB97M-V_⟨S²⟩": 0.754, "coordination_number": 6, "shape": "distorted octahedral", "opposite_each_other": ["F and F", "F and H₂O", "H₂O and O"], "bonds_to_the_centre": [{"donor": "F", "B3LYP-D4_lengths_Å": [1.937, 1.952, 1.953], "ωB97M-V_bond_orders": [0.62, 0.59, 0.59]}, {"donor": "O", "B3LYP-D4_lengths_Å": [1.706], "ωB97M-V_bond_orders": [1.87]}, {"donor": "H₂O", "B3LYP-D4_lengths_Å": [2.134, 2.335], "ωB97M-V_bond_orders": [0.37, 0.21]}], "ωB97M-V_charges_e": {"W": 2.03, "F, on average": -0.59, "O": -0.63, "H₂O, on average": 0.19}, "ωB97M-V_spin_on_the_centre": 0.93, "most_positive_proton": {"on": "O", "ωB97M-V_charge_e": 0.456, "B3LYP-D4_bond_length_Å": 0.974}, "ωB97M-V_levels_eV": {"highest filled": -8.134, "lowest empty": 0.639}, "ωB97M-V_dipole_D": 14.01, "ωB97M-V_SMD_solvation_energy_kJ_per_mol": -163.2, "B3LYP-D4_zero_point_energy_kJ_per_mol": 152.8, "symmetry_number": 1, "searched": {"relaxations by the learned potential": 176, "constitutions ranked by DFT": 8, "forms that DFT began to relax": 10}, "other_forms": [{"form": "[WOF₃(H₂O)]", "spin": "doublet", "shape": "square pyramidal", "donors": {"F": 3, "H₂O": 1, "O": 1}, "free_energy_above_it_with_no_outer_waters_kJ_per_mol": {"ωB97M-V": 18.7, "PBE0-D3(BJ)": 12.9, "r²SCAN-D4": 18.8, "LC-ωPBE-D3(BJ)": 15.6}}], "B3LYP-D4_harmonic_wavenumbers_cm⁻¹": "94 122 128 143 149 173 181 202 214 241 253 275 343 363 447 540 548 581 587 750 992 1582 1606 3702 3745 3772 3819", "B3LYP-D4_atoms_Å": "W 0.000 0.000 0.000; F -0.719 -1.803 -0.204; F 0.378 1.824 -0.587; F -1.785 0.588 0.470; O 0.761 -0.064 1.526; O -0.876 0.049 -2.163; O 1.717 -0.640 -1.094; H -0.951 -0.786 -2.655; H -0.515 0.699 -2.789; H 1.736 -1.520 -1.511; H 2.173 -0.022 -1.694", "its_clusters_with_outer_waters": [{"hydrogen_bonds_given_to_the_outer_waters": 4, "hydrogen_bonds_taken_from_them": 4, "ωB97M-V_charge_on_them_e": 0.26, "B3LYP-D4_bonds_to_the_centre_Å": {"F": [1.947, 1.963, 1.989], "O": [1.714], "H₂O": [2.127, 2.198]}, "ωB97M-V_chemical_potential_less_that_with_no_outer_waters_kJ_per_mol": -12.4}], "the_first_cluster's_B3LYP-D4_atoms_Å": "W 0.000 0.000 0.000; F -0.477 -1.931 0.018; F 0.323 1.801 -0.667; F -1.925 0.360 -0.139; O 0.272 0.204 1.680; O -0.139 -0.419 -2.154; O 2.039 -0.423 -0.431; H -0.379 -1.286 -2.581; H 0.205 0.209 -2.854; H 2.183 -1.375 -0.688; H 2.451 0.149 -1.175; O -1.502 -4.229 -1.198; H -0.754 -4.841 -1.005; H -1.345 -3.473 -0.602; O 3.254 -3.402 1.492; H 3.426 -2.458 1.699; H 2.825 -3.375 0.617; O 1.895 -3.055 -1.040; H 2.040 -3.193 -1.989; H 0.933 -2.927 -0.938; O -2.420 -0.657 -4.618; H -1.998 -1.427 -4.183; H -1.724 -0.316 -5.219; O 0.760 -5.760 -0.570; H 1.394 -5.024 -0.667; H 1.036 -6.413 -1.232; O -2.916 1.255 -2.670; H -2.730 0.546 -3.334; H -2.590 0.903 -1.821; O 3.623 -0.623 1.938; H 4.532 -0.354 1.738; H 3.111 -0.389 1.138; O 3.002 1.038 -2.325; H 2.280 1.153 -2.990; H 3.733 0.614 -2.801; O -1.101 3.174 -3.369; H -1.809 2.524 -3.117; H -1.455 3.651 -4.134; O -0.911 -2.681 -3.340; H -0.244 -3.113 -3.896; H -1.136 -3.334 -2.624; O 0.790 1.307 -3.926; H 0.161 2.060 -3.773; H 0.543 0.940 -4.804; O -0.268 0.237 -6.257; H 0.180 -0.496 -6.709; H -0.460 0.882 -6.957"}], "run_times": ["a search by a learned potential (OrbMol-v2, with a cheap continuum), with single points by B3LYP-D4 in C-PCM water in PySCF, 2 runs (3 to 13 atoms): 18 to 144 s each on 8 vCPUs (AMD EPYC).", "relaxation of the likeliest forms by B3LYP-D4 in C-PCM water, in PySCF, 2 runs (3 to 10 atoms): 17 to 204 s each on 4 vCPUs (AMD EPYC).", "a search by a learned potential (OrbMol-v2, with a cheap continuum), with single points and forces by B3LYP-D4 in C-PCM water in PySCF, 2 runs (13 to 14 atoms): 155 to 241 s each on 8 vCPUs (AMD EPYC).", "vibrations by B3LYP-D4 in C-PCM water, in PySCF, 4 runs (2 to 10 atoms): 5 to 270 s each on 4 vCPUs (AMD EPYC).", "def2-TZVPD single points in PySCF, in four functionals in SMD water, and in ωB97M-V also in C-PCM and a vacuum, 9 runs (2 to 11 atoms): 5 to 391 s each on 4 vCPUs (AMD EPYC, Intel Xeon).", "a search for forms with more bound waters by a learned potential (OrbMol-v2, with a cheap continuum), with single points by B3LYP-D4 in C-PCM water in PySCF (13 atoms): 36 s on 8 vCPUs (AMD EPYC).", "a search of outer waters by a learned potential (OrbMol-v2, with a cheap continuum), 2 runs (46 to 47 atoms): 775 to 1,095 s each on 32 vCPUs (AMD EPYC).", "relaxation with outer waters by B3LYP-D4 in C-PCM water, in PySCF, 4 runs (46 to 47 atoms): 618 to 1,787 s each on 16 vCPUs (AMD EPYC, Intel Xeon).", "a search of outer waters by a learned potential (OrbMol-v2, with a cheap continuum), with a closed-shell stand-in for the centre, 2 runs (46 to 47 atoms): 1,185 to 1,394 s each on 32 vCPUs (AMD EPYC).", "vibrations with outer waters by B3LYP-D4 in C-PCM water, in PySCF, 4 runs (46 to 47 atoms): 1,240 to 1,918 s each on 32 vCPUs (AMD EPYC).", "def2-TZVPD single points in PySCF, in three functionals in SMD water, 2 runs (46 to 47 atoms): 842 to 1,514 s each on 16 vCPUs (AMD EPYC).", "relaxation of the likeliest forms by B3LYP-D4 in C-PCM water, in PySCF (11 atoms): 330 s on 8 vCPUs (AMD EPYC).", "vibrations by B3LYP-D4 in C-PCM water, in PySCF (11 atoms): 148 s on 16 vCPUs (Intel Xeon).", "relaxation by B3LYP-D4 in C-PCM water, in PySCF (2 atoms): 17 s on 4 vCPUs (AMD EPYC)."]}